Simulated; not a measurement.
{"material": "amorphous Ta₀.₈Ba₀.₂O₂.₂ on 4H-SiC", "family": "amorphous insulators on GaN and silicon carbide", "design": {"channel": "4H-SiC", "host": "Ta", "guest": "Ba", "share": 0.2, "nitrogen": 0}, "what": "one cell of amorphous Ta₀.₈Ba₀.₂O₂.₂", "formula": "Ba6Ta24O66", "method": "Quenched from the melt with the learned potential PET-MAD, which also gave the vibrations, and relaxed with its cell in r²SCAN (our DFT code). The gap with vibrations is from one snapshot, so its difference from the gap at rest is noisy. A gap is at Γ. It passes over one filled level for every 20 anions, and up to as many empty ones that are spread over fewer than ten atoms. The optical permittivity is from r²SCAN in VASP.", "check_against_measurements": {"summary": "Barriers for holes were compared with 18 photoemission values from three groups, mostly of simple oxides on GaN. A change of insulator within one group's values was 0.63 eV off, against 1.03 eV for predicting no change, but among the metal oxides alone it was hardly better than predicting no change. Barriers for electrons failed the same check (1.6 eV off, no better than no change), and oxynitrides, the interface's own dipole and the other properties are unchecked.", "properties": {"barrier for holes": {"bar": "missed, with an error in a change of 0.63 eV, where 0.5 was allowed and predicting no change gives 1.03", "least_change_taken_as_resolved": "0.65 eV"}}, "failed": {"barrier for electrons": "an error in a change of 1.63 eV, against a bar of 0.50 and 1.60 for predicting no change"}}, "known_limit": "Against 12 measured cases on GaN and SiC, ten of this method's conduction edges were within about 0.8 eV, as often high as low. MgO's was about 3 eV too low, and that of an oxide of Al and Ti 1.5 eV too high. So a change in the barrier for electrons between insulators was no better than predicting none.", "caveats": ["By our own rule, a cell is partly crystallised if its cations' strongest Bragg peak is over half a perfect crystal's. Glassy ones have 0.15 to 0.4 of it, and some lie between.", "The hybrid's gaps of these glasses can miss those of real films by about 2 eV either way. Silica's is 9.9 eV against a measured 8.9 (Afanas'ev and Stesmans, 2000), and MgO's barriers on GaN are 2.3 eV for holes and 0.1 for electrons, against a measured 1.2 and 2.8 (Supardan and colleagues, 2019)."], "quench_ps": 13.8, "partly_crystallised": false, "density_g_cm3": 6.358, "optical_permittivity_zz": 3.369, "gap_ev": {"r2scan": 4.104, "hse06": 5.171, "dielectric_dependent_pbe0": 6.378, "dielectric_dependent_pbe0_with_vibrations": 5.957}, "cations": {"Ba": {"anions_around": 5.667, "median_bond_angstrom": 2.729}, "Ta": {"anions_around": 5.458, "median_bond_angstrom": 1.962}}, "largest_force_left_ev_angstrom": 0.152, "structure_from_learned_potential": {"lattice_angstrom": [[11.793, 0.0, 0.0], [0.0, 11.793, 0.0], [0.0, 0.0, 11.793]], "sites_fractional": [["Ta", 0.0108, 0.5091, 0.7012], ["Ta", 0.6031, 0.0144, 0.9858], ["O", 0.7614, 0.4326, 0.4493], ["Ba", 0.2967, 0.8982, 0.189], ["O", 0.1054, 0.7947, 0.1456], ["O", 0.5448, 0.1618, 0.683], ["O", 0.5893, 0.7279, 0.0028], ["Ta", 0.6307, 0.5147, 0.4948], ["O", 0.6502, 0.1348, 0.8946], ["O", 0.6985, 0.6014, 0.1778], ["O", 0.4414, 0.2042, 0.9145], ["O", 0.959, 0.4071, 0.5838], ["Ta", 0.0804, 0.9096, 0.4892], ["O", 0.9746, 0.0142, 0.2391], ["O", 0.8432, 0.027, 0.7651], ["O", 0.4706, 0.3835, 0.7674], ["O", 0.2999, 0.5737, 0.1865], ["O", 0.0349, 0.0752, 0.4523], ["O", 0.7988, 0.1336, 0.1251], ["O", 0.346, 0.4178, 0.3636], ["Ba", 0.128, 0.4191, 0.223], ["O", 0.1706, 0.245, 0.5892], ["Ta", 0.4176, 0.1958, 0.0769], ["O", 0.4906, 0.5956, 0.4375], ["Ta", 0.5644, 0.2483, 0.8047], ["O", 0.5852, 0.1835, 0.3727], ["Ta", 0.8497, 0.9174, 0.8649], ["O", 0.6283, 0.3716, 0.9746], ["O", 0.8655, 0.2779, 0.9366], ["O", 0.3346, 0.3417, 0.0481], ["Ba", 0.2369, 0.266, 0.8026], ["Ta", 0.9654, 0.767, 0.6738], ["Ta", 0.8742, 0.3234, 0.4806], ["Ta", 0.479, 0.5464, 0.7582], ["O", 0.8556, 0.8096, 0.1901], ["O", 0.7031, 0.3321, 0.7721], ["O", 0.4132, 0.7396, 0.3129], ["Ta", 0.9974, 0.7441, 0.243], ["O", 0.6999, 0.9243, 0.0872], ["O", 0.2312, 0.625, 0.4187], ["O", 0.625, 0.8078, 0.2475], ["Ta", 0.201, 0.1372, 0.4913], ["Ta", 0.6538, 0.4534, 0.112], ["Ta", 0.8294, 0.981, 0.1774], ["O", 0.193, 0.5126, 0.0089], ["O", 0.6739, 0.9032, 0.874], ["O", 0.0753, 0.1676, 0.9255], ["Ta", 0.6928, 0.1797, 0.2572], ["O", 0.1708, 0.1768, 0.3201], ["O", 0.2019, 0.9105, 0.3881], ["O", 0.6107, 0.5306, 0.6456], ["O", 0.1994, 0.0082, 0.5829], ["O", 0.6764, 0.3383, 0.2175], ["Ta", 0.3453, 0.5, 0.0413], ["Ta", 0.5646, 0.7489, 0.3816], ["O", 0.0631, 0.6536, 0.7606], ["O", 0.8046, 0.7488, 0.9806], ["O", 0.5006, 0.4962, 0.1253], ["O", 0.4587, 0.9741, 0.9878], ["O", 0.0107, 0.2255, 0.1504], ["O", 0.5409, 0.7091, 0.7682], ["Ba", 0.0195, 0.645, 0.9696], ["O", 0.5437, 0.8551, 0.4885], ["Ta", 0.7774, 0.4132, 0.8894], ["Ta", 0.0139, 0.1633, 0.3073], ["O", 0.9116, 0.4815, 0.8241], ["O", 0.6885, 0.6571, 0.4373], ["O", 0.9872, 0.8453, 0.8267], ["O", 0.9964, 0.5929, 0.2178], ["O", 0.9274, 0.8909, 0.5742], ["O", 0.4125, 0.5595, 0.9093], ["O", 0.8038, 0.4736, 0.0402], ["O", 0.1172, 0.8006, 0.6038], ["O", 0.304, 0.1027, 0.1056], ["O", 0.3589, 0.1778, 0.4607], ["Ta", 0.3504, 0.5826, 0.3398], ["Ba", 0.3324, 0.7796, 0.5801], ["Ba", 0.7093, 0.0297, 0.586], ["O", 0.1392, 0.4388, 0.7405], ["O", 0.924, 0.6322, 0.6052], ["O", 0.9044, 0.0018, 0.0012], ["O", 0.8213, 0.211, 0.5653], ["O", 0.6956, 0.5645, 0.8567], ["O", 0.3661, 0.5827, 0.6676], ["O", 0.8335, 0.2108, 0.3355], ["Ta", 0.4448, 0.2848, 0.3823], ["Ta", 0.6745, 0.7227, 0.8529], ["O", 0.5732, 0.1267, 0.1226], ["Ta", 0.9503, 0.168, 0.0086], ["O", 0.5409, 0.3825, 0.4665], ["Ta", 0.6998, 0.7456, 0.1129], ["O", 0.0079, 0.3108, 0.3808], ["O", 0.4346, 0.2638, 0.2274], ["O", 0.7357, 0.016, 0.2976], ["O", 0.0134, 0.7921, 0.3908], ["O", 0.7993, 0.7763, 0.7547]]}, "structure_after_r2scan": {"lattice_angstrom": [[11.679, -0.107, -0.268], [-0.107, 11.754, 0.315], [-0.268, 0.315, 11.854]], "sites_fractional": [["Ta", 0.0461, 0.5199, 0.7431], ["Ta", 0.5928, 0.0102, 0.9725], ["O", 0.7845, 0.4477, 0.5014], ["Ba", 0.3484, 0.8725, 0.1346], ["O", 0.1369, 0.8009, 0.164], ["O", 0.5459, 0.1775, 0.6751], ["O", 0.5861, 0.7118, 0.9899], ["Ta", 0.6384, 0.5149, 0.499], ["O", 0.6492, 0.1356, 0.8875], ["O", 0.6946, 0.5833, 0.1725], ["O", 0.4431, 0.1981, 0.9114], ["O", 0.0268, 0.4406, 0.602], ["Ta", 0.0656, 0.9006, 0.4891], ["O", 0.9629, 0.041, 0.2127], ["O", 0.8441, 0.0375, 0.7611], ["O", 0.4579, 0.3856, 0.7661], ["O", 0.3709, 0.6201, 0.1595], ["O", 0.032, 0.0642, 0.436], ["O", 0.7739, 0.1235, 0.1196], ["O", 0.3602, 0.4299, 0.3349], ["Ba", 0.1157, 0.4273, 0.2337], ["O", 0.1525, 0.2271, 0.5958], ["Ta", 0.4062, 0.1992, 0.0678], ["O", 0.5075, 0.5895, 0.4088], ["Ta", 0.5644, 0.2566, 0.7985], ["O", 0.5698, 0.1648, 0.3644], ["Ta", 0.84, 0.9233, 0.8621], ["O", 0.635, 0.3637, 0.9641], ["O", 0.8606, 0.2658, 0.9388], ["O", 0.3204, 0.3424, 0.0241], ["Ba", 0.2182, 0.2381, 0.8176], ["Ta", 0.9744, 0.7718, 0.6993], ["Ta", 0.9163, 0.3587, 0.5205], ["Ta", 0.4549, 0.5488, 0.7425], ["O", 0.8384, 0.7994, 0.1822], ["O", 0.7042, 0.3416, 0.7659], ["O", 0.4019, 0.7541, 0.3494], ["Ta", 0.0891, 0.7356, 0.2964], ["O", 0.6802, 0.9163, 0.0827], ["O", 0.2077, 0.6125, 0.3414], ["O", 0.5978, 0.7847, 0.2328], ["Ta", 0.1945, 0.149, 0.482], ["Ta", 0.6587, 0.4358, 0.1054], ["Ta", 0.8227, 0.9574, 0.175], ["O", 0.1954, 0.5336, 0.0521], ["O", 0.6666, 0.9068, 0.8667], ["O", 0.0685, 0.1552, 0.9632], ["Ta", 0.6771, 0.1501, 0.247], ["O", 0.1432, 0.2143, 0.334], ["O", 0.1844, 0.8188, 0.4153], ["O", 0.586, 0.5274, 0.6381], ["O", 0.2129, 0.9971, 0.5385], ["O", 0.6742, 0.3157, 0.2126], ["Ta", 0.3463, 0.5027, 0.0303], ["Ta", 0.5705, 0.7552, 0.387], ["O", 0.0829, 0.6652, 0.7988], ["O", 0.7952, 0.7473, 0.9786], ["O", 0.5014, 0.4661, 0.1015], ["O", 0.4521, 0.9514, 0.9559], ["O", 0.9809, 0.2524, 0.1617], ["O", 0.5339, 0.6989, 0.76], ["Ba", 0.0094, 0.6701, 0.0146], ["O", 0.5613, 0.8665, 0.485], ["Ta", 0.7865, 0.409, 0.8899], ["Ta", 0.9775, 0.1741, 0.3105], ["O", 0.9331, 0.4673, 0.8403], ["O", 0.6952, 0.6654, 0.453], ["O", 0.9837, 0.8509, 0.8442], ["O", 0.0039, 0.6164, 0.2408], ["O", 0.9302, 0.8895, 0.5813], ["O", 0.3848, 0.5652, 0.89], ["O", 0.8101, 0.4642, 0.0414], ["O", 0.1168, 0.8031, 0.6213], ["O", 0.3005, 0.0911, 0.0839], ["O", 0.3511, 0.2027, 0.4602], ["Ta", 0.3612, 0.5936, 0.3136], ["Ba", 0.3456, 0.8122, 0.579], ["Ba", 0.7202, 0.0639, 0.5737], ["O", 0.1694, 0.4408, 0.7966], ["O", 0.9293, 0.633, 0.6487], ["O", 0.884, 0.9941, 0.0069], ["O", 0.8737, 0.2279, 0.5874], ["O", 0.7159, 0.5655, 0.8473], ["O", 0.3479, 0.5921, 0.6394], ["O", 0.8171, 0.1747, 0.3427], ["Ta", 0.4528, 0.2859, 0.3696], ["Ta", 0.6741, 0.7166, 0.8491], ["O", 0.5514, 0.1097, 0.1171], ["Ta", 0.938, 0.1604, 0.0334], ["O", 0.5642, 0.3789, 0.4431], ["Ta", 0.6936, 0.7336, 0.1123], ["O", 0.971, 0.329, 0.3791], ["O", 0.4211, 0.2595, 0.2184], ["O", 0.722, 0.9891, 0.2893], ["O", 0.9794, 0.8318, 0.3669], ["O", 0.7952, 0.7887, 0.7565]]}, "run_times": ["r²SCAN and HSE06 on the channel's crystal in our DFT code (8 atoms): 8 s on 16 vCPUs (Intel Xeon).", "melt, quench and vibrations of the glass with PET-MAD, 6 runs (96 atoms): 2,279 to 2,693 s each on 4 vCPUs (AMD EPYC).", "r²SCAN relaxation of the glass in our DFT code, 6 runs (96 atoms): 522 to 779 s each on 16 vCPUs (AMD EPYC, Intel Xeon).", "levels of the glass in our DFT code, once with HSE06 and twice with dielectric-dependent PBE0, 6 runs (96 atoms): 203 to 395 s each on 16 vCPUs (AMD EPYC).", "melt and quench of the insulator on the channel with PET-MAD, 10 runs (276 atoms): 1,232 to 2,507 s each on 16 vCPUs (AMD EPYC).", "r²SCAN relaxation of the stack in our DFT code, 10 runs (372 atoms): 193 to 545 s each on 16 vCPUs (AMD EPYC, Intel Xeon)."]}